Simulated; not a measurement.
{"formula": "La3Rh2Ir7", "space_group": "R-3m", "property": "optical response and colour of a metal", "method": {"name": "r²SCAN", "program": "dft", "known_error": "In our tests on 21 metals, its reflectance near 633 nm missed the measured one by 4 percentage points in the median, but by 19 to 28 in copper, TiN and AuAl₂, and in an earlier test by 38 in VN."}, "notes": ["The spectrum is that of independent particles, without local fields or spin–orbit coupling. The free electrons' damping isn't calculated, but taken as 0.1 eV. The transitions between bands are smeared by 0.1 eV, and their lifetimes, which would smooth peaks and dips, are left out.", "A reflectance is a flat surface's at normal incidence, and the colour is that of its mirror reflection in daylight. They and ε are means over polarisations. The film is free-standing and has that mean ε, and the sunlight is AM1.5G. The sphere is far smaller than the wavelength, and a value for a range is a mean over photon energy.", "r²SCAN misplaces the f levels of La, so the transitions from or to them are unreliable.", "The lowest plasmon is taken as the first energy at which ε₁ rises through zero with an ε₂ under 2, or under 5 if that zero is sharp."], "structure": {"cell": {"a": 5.361, "c": 26.585}, "sites": [["La", "3a", 0, 0, 0], ["La", "6c", 0, 0, 0.1395], ["Rh", "6c", 0, 0, 0.3319], ["Ir", "3b", 0, 0, 0.5], ["Ir", "18h", 0.165, 0.835, 0.4137]], "relaxed_in": "r²SCAN", "starting_structure": "a calculated one from the Alexandria database"}, "values": {"unscreened_plasma_energy_of_free_electrons_eV": 3.2, "least_unscreened_plasma_energy_over_polarisations_eV": 3.14, "polarisation_of_plasmon_and_onset": "none, as they are those of the mean ε", "lowest_plasmon_eV": null, "interband_onset_eV": null, "reflectance_percent": {"450 nm": 60, "550 nm": 64, "633 nm": 65, "650 nm": 65}, "permittivity_at_633_nm": {"ε1": -6.2, "ε2": 35}, "interband_ε2": {"0.5 eV": 92, "0.75 eV": 52, "1 eV": 49, "1.25 eV": 49, "1.5 eV": 49, "2 eV": 34, "3 eV": 18, "5 eV": 8.9}, "plasmonic_quality_−ε1/ε2_at_633_nm": 0.18, "colour_CIELAB": {"L*": 84, "a*": 0, "b*": 4, "C*": 4}, "sunlight_absorbed_by_an_opaque_piece_percent": 35, "daylight_through_a_10_nm_film_percent": 15, "width_of_hyperbolic_range_eV": 0.0, "absorption_of_a_small_sphere_in_water_um2_per_um3": {"400 to 700 nm": 11, "700 to 1350 nm": 3.1}, "mean_interband_ε2_from_800_to_2500_nm": 54}, "ground_state": {"method": "r²SCAN", "program": "dft", "energy_above_hull_meV_per_atom": 0, "magnetic_order": "none"}, "notes_on_the_results": {"notes": ["The free electrons' plasma energy is 3.20 eV (3.2 across c and 3.1 along c). The mean ε₁ first rises through zero at 0.79 eV, but with an ε₂ of 52 that is too damped to count as a plasmon. The mean ε has no plasmon up to 24 eV.", "The mean ε₂ of the transitions between bands is already over 1 at 0.3 eV, the lowest energy that is looked at, so no onset is given.", "At 633 nm, depending on the polarisation, it reflects 63% across c and 70% along c, a contrast of 7 points.", "The absorption of a small sphere of it in water has no strong, clear peak between 0.5 and 5 eV, but rises to 60 μm² per μm³ by 5 eV. The sphere's plasmon needs ε₁ near −3.5 and a small ε₂."]}, "run_times": {"this_property": ["r²SCAN single point with independent-particle optics (12 atoms, 256 k-points, 241 bands, k·p interpolation between the k-points): 2.9 min on 4 vCPUs (AMD EPYC)."]}}